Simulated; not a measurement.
{"formula": "AgMgNiF6", "space_group": "C2/c", "property": "dielectric response", "method": {"name": "r²SCAN+U (U = 2.4 eV on Ni) finite displacements for the vibrations and the Born charges, by forces and Berry phases, and PBEsol+U (U = 5 eV on Ag and 6.2 eV on Ni) perturbation theory for the electronic permittivity, at 0 K, in its magnetic order", "program": "dft", "known_error": "In our tests on magnetic insulators, nearly all with a U, PBEsol's electronic permittivity on its own structures was typically 17% above the measured one (17 crystals, whose mean errors ran from 5 to 40%), and in CrN, where it stood in as it does here, both permittivities were about 35% above those of one measured film, but no tested crystal had a moment on a 4d or 5d metal."}, "notes": ["The indices and the reflectance, at normal incidence, hold well below the gap and above the vibrations, and the polarisability is by Clausius and Mossotti's relation. A single permittivity is a mean over directions, and the single index and the reflectance follow from the mean electronic permittivity. The principal indices are listed lowest first, and the birefringence is their spread.", "Tensors have x along a and y in the plane of a and b, and a Born tensor is that of the atom at its site's listed position, with a row for each direction of the field. An element's sites are numbered in the structure's order.", "The listed frequencies are harmonic, at Γ and transverse, with each degenerate set given once. Stability away from Γ wasn't calculated.", "The remaining notes are on the crystal's structure and ground state.", "r²SCAN+U can choose the wrong magnetic order, or give one to a crystal that really has none."], "caution": "Some of these results are doubtful; see the notes after them.", "structure": {"cell": {"a": 5.15, "b": 9.064, "c": 9.491, "beta": 92.06}, "sites": [["Ag", "4a", 0, 0, 0], ["Mg", "4e", 0, 0.3154, 0.25], ["Ni", "4e", 0, 0.6491, 0.25], ["F", "8f", 0.1566, 0.4826, 0.3625], ["F", "8f", 0.1797, 0.1557, 0.366], ["F", "8f", 0.1903, 0.1999, 0.8585]], "relaxed_in": "r²SCAN+U (U = 2.4 eV on Ni)", "starting_structure": "a calculated one from the Alexandria database"}, "values": {"static_permittivity": 6.55, "electronic_permittivity": 3.38, "ionic_permittivity": 3.17, "refractive_index": 1.84, "principal_refractive_indices": [1.711, 1.883, 1.912], "birefringence": 0.2, "reflectance_below_the_gap": 0.087, "electronic_polarisability_Å3_per_formula_unit": 11.7, "static_permittivity_tensor": [[6.37, 0, 0.38], [0, 6.39, 0], [0.38, 0, 6.87]], "electronic_permittivity_tensor": [[3.65, 0, -0.03], [0, 2.93, 0], [-0.03, 0, 3.56]], "born_charges_e": [{"site": "Ag", "mean": 2.26, "tensor": [[2.38, -0.78, -0.02], [-0.16, 2.03, -0.21], [0.26, 0.31, 2.38]]}, {"site": "Mg", "mean": 2.17, "tensor": [[2.04, 0, 0.03], [0, 2.37, 0], [0.36, 0, 2.09]]}, {"site": "Ni", "mean": 2.14, "tensor": [[2.34, 0, 0.07], [0, 2.05, 0], [0.06, 0, 2.04]]}, {"site": "F1", "mean": -1.09, "tensor": [[-1.31, -0.15, -0.6], [-0.02, -0.88, -0.13], [-0.61, -0.15, -1.1]]}, {"site": "F2", "mean": -1.04, "tensor": [[-1.01, -0.41, 0.49], [0.05, -1.02, 0.19], [0.29, 0.58, -1.09]]}, {"site": "F3", "mean": -1.15, "tensor": [[-1.06, 0.06, 0.07], [0.16, -1.33, 0.51], [-0.02, 0.35, -1.07]]}], "infrared_active_frequencies_cm-1": [100, 110, 126, 132, 141, 155, 176, 179, 198, 220, 221, 230, 255, 294, 297, 319, 327, 352, 371, 384, 386, 414, 415, 436, 456, 474, 504], "permittivity_that_each_adds": [0.1, 0.05, 0.31, 0.24, 0.07, 0.04, 0.05, 0.06, 0.02, 0.13, 0.14, 0.01, 0.05, 0.04, 0.0, 0.03, 0.06, 0.02, 0.01, 0.38, 0.3, 0.45, 0.26, 0.28, 0.0, 0.0, 0.09], "other_optical_frequencies_cm-1": [76, 88, 116, 157, 163, 167, 224, 229, 240, 246, 262, 295, 307, 312, 314, 327, 361, 380, 392, 416, 430, 453, 466, 520], "highest_polar_longitudinal_frequency_cm-1": 546}, "ground_state": {"method": "r²SCAN+U", "program": "dft", "energy_above_hull_meV_per_atom": 45, "magnetic_order": "ferrimagnetic", "kind_of_order_is_decided_in_this_method": false}, "notes_on_the_results": {"notes": ["Perturbation theory here doesn't take r²SCAN with spin, so the electronic permittivity is PBEsol+U's, on the same structure. HSE06 gave no electronic permittivity. One of its runs stopped before its end. So PBEsol stood in for HSE06, with a U of 5 eV on Ag and 6.2 eV on Ni. In our tests PBEsol+U's value was 8 to 34% above HSE06's in seven magnets, and 81% in one with a narrow gap, so it doesn't compare well with another crystal's in HSE06.", "Of the 3.17 that the ions add to the mean permittivity, 0.45 comes from the vibration at 414 cm⁻¹ (kinetic energy 68% F and 25% Ni), 0.38 from that at 384 cm⁻¹ (74% F and 22% Mg) and 0.31 from that at 126 cm⁻¹ (63% F and 34% Ag). The polar vibrations' mean frequency, weighted by what each adds and taken over inverse squares, is 218 cm⁻¹. That leaves out those under 110 cm⁻¹, which together add only 0.10.", "The lowest optical vibration's kinetic energy is 60% F, 27% Ni and 12% Mg, and the highest one's 52% Mg and 43% F.", "With so narrow a gap the electronic permittivity can be far off.", "The structure's symmetry forbids piezoelectricity.", "For comparison, the crystal was relaxed again and calculated wholly in PBEsol, with a U of 5 eV on Ag and 6.2 eV on Ni. Its volume there is 0.4% larger. Its gap on the k-mesh is then 1.08 eV. That gives a mean electronic permittivity of 3.28 and a static one of 6.60, with the lowest vibration at 73 cm⁻¹. That relaxation, and any run in PBEsol with phonons or Berry phases, count in this record's times, but not in its values.", "The remaining notes are on the crystal's structure and ground state.", "The crystal's relaxation began in space group P-31c with 18 atoms in the primitive cell, and didn't keep that symmetry.", "The magnetic order is undecided, since the lowest states are too close to rank with confidence.", "The gap depends on the order: in r²SCAN+U and on the same k-points, another state, with opposed spins and no net moment, has a gap that is 0.16 eV wider.", "The crystal has moments on Ag, which has no U, and in our tests on such compounds the gap in r²SCAN+U was typically a third of HSE06's."]}, "run_times": {"this_property": ["r²SCAN+U finite-difference Γ-point phonons with their ground state (18 atoms, 160 k-points, spin-polarised): 20 min on 16 vCPUs (Intel Xeon).", "r²SCAN+U single point with Berry-phase polarisation, 28 runs (18 atoms, 196 k-points, spin-polarised): 18 s to 2.1 min each on 16 vCPUs, summing to 31 min.", "HSE06 single point (18 atoms, 40 k-points, spin-polarised): 75 s on 16 vCPUs (AMD EPYC).", "HSE06 DFPT permittivity and Born charges with their ground state, unfinished (18 atoms, 40 k-points, spin-polarised): 10 h on 32 vCPUs (Intel Xeon).", "PBEsol+U single point, 2 runs (36 atoms, 24 k-points, spin-polarised): 30 to 38 s each on 4 vCPUs (AMD EPYC).", "PBEsol+U single point, 4 runs (spin-polarised): from 14 s (18 atoms, 160 k-points) to 43 s (36 atoms, 90 k-points) on 16 vCPUs, summing to 1.9 min.", "PBEsol+U search for the lowest filling of the orbitals (36 atoms, 6 k-points, spin-polarised, light settings): 34 s on 4 vCPUs (AMD EPYC).", "PBEsol+U single point with band energies, 6 runs (18 atoms, 160 k-points, spin-polarised): from 15 s (bands at 28 k-points) to 33 s (bands at 81 k-points) on 16 vCPUs, summing to 2.0 min.", "PBEsol+U DFPT permittivity and Born charges with their ground state (18 atoms, 96 k-points, further k-points of its own for the field's response, spin-polarised): 2.6 min on 16 vCPUs (Intel Xeon).", "PBEsol+U relaxation (36 atoms, 24 k-points, spin-polarised, 6 steps): 23 s on 16 vCPUs (AMD EPYC).", "PBEsol+U DFPT Γ-point phonons, permittivity and Born charges with their ground state (18 atoms, 96 k-points, further k-points of its own for the field's response, spin-polarised): 4.3 min on 16 vCPUs (Intel Xeon).", "Together these used 337 vCPU-hours."]}}